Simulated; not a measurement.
{"formula": "Mo2(PO4)3", "space_group": "P-1", "property": "refractive index and optical absorption", "method": {"name": "r²SCAN+U by independent particles, moved to HSE06's gap, without excitons, local fields, phonons or spin–orbit coupling", "program": "dft", "known_error": "We have no test on magnets, and in our tests on 54 other crystals with direct gaps over 1.2 eV, it missed the refractive index measured below the gap by 3% on average."}, "notes": ["In a magnet one shift for all transitions is crude, and those within an ion's own shell, which colour many such crystals, are missing.", "The onsets share the error of HSE06's gap. In our one test on a magnet of a 4d or 5d metal HSE06's gap was about 2 eV wider than the measured one, and in 44 magnetic insulators of 3d metals it missed by 0.7 eV on average.", "Coordinates of k are in the reciprocal axes of the conventional cell.", "The remaining notes are on the crystal's structure and ground state.", "The gap in r²SCAN+U may be too narrow, but a U on Mo or W can also open a gap in a crystal that is really a metal.", "r²SCAN+U can choose the wrong magnetic order, or give one to a crystal that really has none."], "caution": "Some of these results are doubtful; see the notes after them.", "values": {"refractive_index_at_long_wavelengths": 1.96, "electronic_permittivity": 3.84, "refractive_index_at_589_nm": 2.04, "refractive_index_at_589_nm_by_polarisation": {"at 60° from b": 1.97, "at 52° from a": 2.04, "at 30° from c": 2.12}, "birefringence_at_long_wavelengths": 0.118, "birefringence_at_589_nm": 0.157, "abbe_number": null, "onset_of_direct_absorption_at_1_per_μm_eV": 1.69, "onset_above_band_gap_eV": 0.0, "onset_of_direct_absorption_at_10_per_μm_eV": 1.74, "direct_absorption_at_589_nm_per_μm": 1.7, "efficiency_of_an_ideal_solar_cell_0.5_μm_thick_by_direct_absorption_percent": 22.4}, "structure": {"cell": {"a": 8.53, "b": 8.566, "c": 8.85, "alpha": 61.55, "beta": 61.86, "gamma": 60.67}, "sites": [["Mo", "2i", 0.1365, 0.1418, 0.0763], ["Mo", "2i", 0.361, 0.3588, 0.431], ["P", "2i", 0.0347, 0.7493, 0.2507], ["P", "2i", 0.2453, 0.539, 0.7455], ["P", "2i", 0.471, 0.0254, 0.2499], ["O", "2i", 0, 0.8094, 0.0685], ["O", "2i", 0.0812, 0.9071, 0.2379], ["O", "2i", 0.0971, 0.7311, 0.7657], ["O", "2i", 0.151, 0.2547, 0.5983], ["O", "2i", 0.1936, 0.5623, 0.2667], ["O", "2i", 0.1893, 0.3806, 0.9137], ["O", "2i", 0.248, 0.5297, 0.5759], ["O", "2i", 0.2848, 0.0965, 0.2054], ["O", "2i", 0.3669, 0.9913, 0.9249], ["O", "2i", 0.4368, 0.5284, 0.7296], ["O", "2i", 0.462, 0.1769, 0.3], ["O", "2i", 0.476, 0.84, 0.401]], "relaxed_in": "r²SCAN+U (U = 2.7 eV on Mo)", "starting_structure": "a calculated one from the Materials Project"}, "ground_state": {"method": "r²SCAN+U", "program": "dft", "energy_above_hull_meV_per_atom": 14, "magnetic_order": "antiferromagnetic"}, "notes_on_the_results": {"notes": ["Every transition is moved up by 0.22 eV, which makes the least direct gap 1.69 eV, as in HSE06. That is also its band gap, to within 0.02 eV.", "The transition across r²SCAN+U's least direct gap, at a point near k = (0.2, 0.67, 0.47), is weak: its Kane energy 2|p|²/m is 0.02 eV, as a mean over polarisations. No transition at that point up to 3.0 eV higher has a mean Kane energy of 1 eV. But absorption is strong just above that gap, so the transition across the least direct gap doesn't describe the edge.", "The polarisations' onsets lie close together: their spread, from where one reaches 1 per μm to where all do, is 0.01 eV.", "Up to 9 eV, the mean ε₂, smoothed by 0.1 eV, has 5 peaks, of which the lowest in energy and the most prominent are 1.2 at 1.8 eV, 0.59 at 2.5 eV, 3.1 at 3.6 eV and 2.9 at 4.3 eV.", "Light of 589 nm lies above the direct gap, so the index there is the real part of a complex one, which we haven't tested and which can change fast with the wavelength. The mean index rises by 0.1119 from 656 to 486 nm, for an Abbe number of 9.3, which doesn't count, since the crystal absorbs at or near those wavelengths.", "Sunlight (AM1.5G) offers 23.0 mA/cm² above the band gap of 1.68 eV, of which a film 500 nm thick on a mirror, with no reflection at its front, absorbs 17.7. With only the radiative loss of a perfect absorber with that gap, a film's efficiency would be 22.4%.", "HSE06 can hold up moments and open a false gap in a compound of a 4d or 5d metal that is really a metal, as many ruthenates and molybdates are.", "The remaining notes are on the crystal's structure and ground state.", "Another structure of this formula, one from the Materials Project in space group P2_1/c, lies 14 meV per atom below the crystal."]}, "run_times": {"this_property": ["HSE06 single point with band energies, 2 runs (34 atoms, 3×3×3 k-mesh, bands at 13 k-points, spin-polarised): 2.9 to 4.4 min each on 32 vCPUs (Intel Xeon).", "PBEsol+U single point, 2 runs (34 atoms, 8 k-points, spin-polarised): 27 to 30 s each on 4 vCPUs (Intel Xeon).", "PBEsol+U search for the lowest filling of the orbitals (34 atoms, 8 k-points, spin-polarised, light settings): 3.2 min on 4 vCPUs (Intel Xeon).", "r²SCAN+U single point with independent-particle optics (34 atoms, 120 k-points, 60-point k-mesh for the optics, 236 bands, k·p interpolation between the k-points, spin-polarised): 7.0 min on 16 vCPUs (Intel Xeon).", "r²SCAN+U single point with independent-particle optics (34 atoms, 120 k-points, 1 k-point for the optics, 64 empty bands, spin-polarised): 13 min on 16 vCPUs (Intel Xeon).", "Together these used 9.5 vCPU-hours."]}}